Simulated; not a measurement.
{"formula": "Zr2IrPt5", "space_group": "Pbam", "property": "optical response and colour of a metal", "method": {"name": "r²SCAN", "program": "dft", "known_error": "In our tests on 21 metals, its reflectance near 633 nm missed the measured one by 4 percentage points in the median, but by 19 to 28 in copper, TiN and AuAl₂, and in an earlier test by 38 in VN."}, "notes": ["The spectrum is that of independent particles, without local fields or spin–orbit coupling. The free electrons' damping isn't calculated, but taken as 0.1 eV. The transitions between bands are smeared by 0.1 eV, and their lifetimes, which would smooth peaks and dips, are left out.", "A reflectance is a flat surface's at normal incidence, and the colour is that of its mirror reflection in daylight. They and ε are means over polarisations. The film is free-standing and has that mean ε, and the sunlight is AM1.5G. The sphere is far smaller than the wavelength, and a value for a range is a mean over photon energy. The dip is the lowest clear local minimum from 390 to 750 nm, and its place is only rough.", "The lowest plasmon is taken as the first energy at which ε₁ rises through zero with an ε₂ under 2, or under 5 if that zero is sharp. The strongest peak of energy loss can lie far higher. Over 8 eV ε₁ often grazes zero, so the plasmon can be many eV wide, and another zero could have counted. Its energy hasn't been tested against measurement."], "values": {"unscreened_plasma_energy_of_free_electrons_eV": 3.34, "least_unscreened_plasma_energy_over_polarisations_eV": 3.12, "polarisation_of_plasmon_and_onset": "along a", "lowest_plasmon_eV": 12.96, "interband_onset_eV": null, "reflectance_percent": {"450 nm": 58, "550 nm": 53, "633 nm": 53, "650 nm": 54}, "permittivity_at_633_nm": {"ε1": 12, "ε2": 26}, "dip_in_reflectance": {"wavelength_nm": 580, "reflectance_percent": 52}, "interband_ε2": {"0.5 eV": 25, "0.75 eV": 21, "1 eV": 19, "1.25 eV": 22, "1.5 eV": 32, "2 eV": 25, "3 eV": 30, "5 eV": 11}, "colour_CIELAB": {"L*": 78, "a*": 0, "b*": -4, "C*": 4}, "sunlight_absorbed_by_an_opaque_piece_percent": 45, "daylight_through_a_10_nm_film_percent": 16, "width_of_hyperbolic_range_eV": 0.0, "absorption_of_a_small_sphere_in_water_um2_per_um3": {"400 to 700 nm": 7.0, "700 to 1350 nm": 2.7}, "mean_interband_ε2_from_800_to_2500_nm": 22}, "structure": {"cell": {"a": 5.681, "b": 11.365, "c": 3.99}, "sites": [["Zr", "4g", 0.2435, 0.1224, 0], ["Ir", "2b", 0, 0, 0.5], ["Pt", "2d", 0, 0.5, 0.5], ["Pt", "4g", 0.2496, 0.8756, 0], ["Pt", "4h", 0.0029, 0.7504, 0.5]], "relaxed_in": "r²SCAN", "starting_structure": "a calculated one from the Alexandria database"}, "ground_state": {"method": "r²SCAN", "program": "dft", "energy_above_hull_meV_per_atom": 10, "magnetic_order": "none"}, "notes_on_the_results": {"notes": ["The free electrons' plasma energy is 3.34 eV (3.6 along a, 3.1 along b and 3.3 along c). The plasmon is given for light polarised along a, where the crystal conducts best. That polarisation's ε₁ first rises through zero at 0.60 eV, but with an ε₂ of 23 that is too damped to count as a plasmon. The lowest zero that is sharp, or has little loss, is the plasmon at 12.96 eV.", "Up to 8 eV, the mean ε₂ of the transitions between bands has local peaks of 35 at 1.6 eV and 32 at 2.8 eV. For light polarised along a, the ε₂ of the transitions between bands is already over 1 at 0.3 eV, the lowest energy that is looked at, so no onset is given. A clear window, in which it stays under 1 just above the plasmon, is looked for only where the plasmon lies under 5 eV.", "At 633 nm, depending on the polarisation, it reflects 54% along a, 53% along b and 52% along c, a contrast of 3 points by the unrounded values.", "The absorption of a small sphere of it in water has no strong, clear peak between 0.5 and 5 eV, but rises to 43 μm² per μm³ by 5 eV. The sphere's plasmon needs ε₁ near −3.5 and a small ε₂.", "From 3.20 eV to 3.25 eV, ε₁ is negative for one polarisation and positive for another. But to count as hyperbolic it has to be larger in size than ε₂ in both, and no such range is 0.05 eV wide. Within that stretch it comes nearest at 3.23 eV, where ε is 0.23 + 30i along a, −1.4 + 31i along b and 1.2 + 34i along c."]}, "run_times": {"this_property": ["r²SCAN single point with independent-particle optics (16 atoms, 240 k-points, 120-point k-mesh for the optics, 290 bands, k·p interpolation between the k-points): 6.8 min on 4 vCPUs (Intel Xeon)."]}}